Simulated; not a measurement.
{"formula": "Al2CrS4", "space_group": "P-1", "property": "lattice thermal conductivity", "of": {"temperature_K": 600}, "method": {"name": "the phonons' Boltzmann equation with three-phonon, four-phonon and isotope scattering but none by spins, and wave-like tunnelling between branches, on forces from r²SCAN", "program": "The DFT code, phono3py 4.13 and FourPhonon 1.3, with our own scripts for the force constants", "known_error": "In our tests near 300 K, some in PBEsol, crystals that were too anharmonic for this method or had imaginary modes came out at 0.3 to 4 times the measured value."}, "notes": ["The crystal is taken as perfectly ordered, and any mixing of its elements on one kind of site, as in a solid solution, would usually lower the conductivity, and greatly if their masses differ widely.", "The forces are those of the antiferromagnetic state that was calculated, at 0 K. Heat that the spins carry is left out, and so is their scattering of phonons. That scattering would lower the lattice's part, above all where the spins are disordered. In our test at 300 K, MnF₂, MnO and MnTe, and NiO and Fe₂O₃ with a U, came out at 0.7 to 1.4 times their measured conductivities, but Cr₂O₃ at 3.4 times.", "An element's sites are numbered in the order in which the structure lists them.", "Wavevectors q are in the reciprocal axes of the conventional cell.", "The remaining notes are on the crystal's structure and ground state.", "r²SCAN can choose the wrong magnetic order, or give one to a crystal that really has none."], "caution": "Some of these results are doubtful; see the notes after them.", "structure": {"cell": {"a": 3.529, "b": 5.975, "c": 6.686, "alpha": 64.12, "beta": 78.97, "gamma": 88.15}, "sites": [["Al", "2i", 0.2506, 0.2504, 0.4719], ["Cr", "1a", 0, 0, 0], ["S", "2i", 0.1648, 0.8117, 0.7391], ["S", "2i", 0.3313, 0.6956, 0.2869]], "relaxed_in": "r²SCAN", "starting_structure": "a calculated one from the Alexandria database"}, "values": {"conductivity_W_per_m_K": null}, "ground_state": {"method": "r²SCAN", "program": "dft", "energy_above_hull_meV_per_atom": 45, "magnetic_order": "antiferromagnetic"}, "notes_on_the_results": {"notes": ["The conductivity isn't settled, since at 600 K the calculated widths of its phonons are on average 10.5% of their frequencies, and we trust this perturbation theory only up to 8%. Without four-phonon scattering, whose calculated rates are unsure once they are so high, the mean width would be 5.2%. The fitted force constants give no imaginary phonon.", "The solution itself came to 1.55 W/(m K), as a mean over directions. That and the figures below may be far off, and count as no values. In our tests, crystals that were too anharmonic mostly came out at 0.4 to 0.9 times their measured conductivities, but CuI at 4 times. The force constants were fitted to the forces in 100 randomly displaced supercells, with Born charges found by perturbation theory with PBEsol+U, on the crystal as relaxed in that, with a U of 2.8 eV on Cr.", "By direction, the solution came to 1.74 W/(m K) along a, 1.74 along b and 1.47 along c, and its principal values are 1.09, 1.77 and 1.79. The lowest lies 20° from the normal to a and b.", "The heat capacity is 2.25 MJ/(m³ K). In displacements as large as classical thermal motion's, the cubic forces are 24% of the harmonic ones. The strongest bonds set that figure, which says little of a loosely held atom. Over all the modes, most of which carry little heat, the phonons' widths are on average 10.5% of their frequencies, and would be 5.2% without four-phonon scattering. Four-phonon collisions make 25% of the scattering of those that carry the heat.", "Half of the heat is carried by phonons below 129 cm⁻¹, and nine tenths below 309, in a spectrum that reaches 474. Half is carried by free paths of over 1.6 nm, in modes that hold 5.0% of the heat capacity. Half is carried by phonons that are faster than 2.7 km/s, and half by those that live longer than 0.62 ps. These medians follow whichever modes still carry the heat, so more scattering can raise them.", "By frequency, in steps of 50 cm⁻¹ from zero, the shares of the heat are 22, 15, 21, 14, 10, 7, 4 and 4%, with 3% above 400. By branch, counted from the lowest at each wavevector, the first 6 carry 8, 26, 12, 13, 5 and 4%, and the other 15 together 32%.", "These are the 8 modes with the largest shares of the heat on this mesh of 1,683 wavevectors, each with its number of equivalent wavevectors, its frequency, speed and lifetime, and their joint share: branch 2 at q = (0, 1/11, 1/9), ×2, 26 cm⁻¹, 4.1 km/s, 18 ps, 2.0%; branch 2 at q = (0, 1/11, 0), ×2, 23 cm⁻¹, 3.9 km/s, 20 ps, 1.9%; branch 2 at q = (1/17, 0, 1/9), ×2, 32 cm⁻¹, 4.2 km/s, 12 ps, 1.4%; branch 2 at q = (0, 0, 1/9), ×2, 23 cm⁻¹, 3.7 km/s, 14 ps, 1.3%; branch 2 at q = (1/17, 0, 0), ×2, 23 cm⁻¹, 4.1 km/s, 10 ps, 1.1%; branch 2 at q = (1/17, 1/11, 1/9), ×2, 35 cm⁻¹, 4.2 km/s, 8.7 ps, 0.9%; branch 2 at q = (1/17, −1/11, 0), ×2, 32 cm⁻¹, 4.1 km/s, 9.4 ps, 0.9%; branch 1 at q = (0, 1/11, 0), ×2, 19 cm⁻¹, 3.2 km/s, 14 ps, 0.9%. The modes nearest Γ also stand for the longer waves that the mesh misses, so their shares, and those of the lowest frequencies, depend on the mesh. The four-phonon rates are sampled at random, so the lifetime and share of a mode that is scattered mostly that way can be far off.", "It would be 51% higher without four-phonon scattering, the same with one isotope of each element, and the same by relaxation times. The rise without four-phonon scattering is more than those collisions' share suggests, partly since it rests on modes with little other scattering, which are sampled coarsely. Tunnelling between modes gives 31% of it, or 0.49 W/(m K), which is left out of the shares of the heat above. Our own correction for the longest sound waves, which phono3py's mesh samples poorly, gives 5% of the conductivity. In grains of 100 nm, whose walls scatter every phonon, it is 1.46 W/(m K), or 94% as much. That includes 0.49 W/(m K) of tunnelling, which was calculated again with the walls' scattering added to the modes' widths. Of the heat in those grains, tunnelling aside, half is carried below 138 cm⁻¹ and nine tenths below 319, and the lowest three branches carry 42%. With tunnelling, the conductivity within such a grain is 1.68 W/(m K) along a, 1.63 along b and 1.36 along c. Tunnelling isn't calculated again for the mean values without four-phonon scattering and with one isotope of each element, but is held at 0.49 W/(m K).", "By the fitted force constants, the lowest optical mode at Γ is 56 cm⁻¹, with 73% of its kinetic energy on Cr and 20% on S (17% on S2); and the lowest mode of the waves that double the cell, at q = (0, 1/2, 0), is 46 cm⁻¹, with 82% of its kinetic energy on Cr and 10% on S. A mode can be low because its atoms are heavy, so these shares needn't show which atom is held most loosely.", "At 600 K its phonons are strongly damped. Heat then also shifts their frequencies, which is left out, and can change the value by a third or more.", "A separate calculation of its harmonic spectrum, by frozen waves, found no imaginary mode at its own wavevectors.", "The remaining notes are on the crystal's structure and ground state.", "The crystal's relaxation began in space group C2/m with 7 atoms in the primitive cell, and didn't keep that symmetry.", "Another structure of this formula, one from the Materials Project in space group Imma, lies 11 meV per atom below the crystal.", "Against the structure on which the magnetic orders were first compared, the lowest one's relaxation strains the crystal by up to 6.0% and shifts atoms by up to 0.12 Å.", "Without a U, the gap in r²SCAN of a compound with moments on an open d shell can be several times too narrow."]}, "run_times": {"this_property": ["Drawing of randomly displaced supercells: 1 s on 4 vCPUs (AMD EPYC).", "r²SCAN single point, 104 runs (spin-polarised): from 7 s (42 atoms, 6 k-points) to 1.9 min (70 atoms, 16 k-points) on 16 vCPUs, summing to 50 min.", "PBEsol+U single point, 4 runs (14 atoms, spin-polarised): from 7 s (24 k-points, light settings) to 21 s (48 k-points) on 4 vCPUs (Intel Xeon), summing to 49 s.", "PBEsol+U single point, 2 runs (14 atoms, spin-polarised): 13 s (192 k-points) and 16 s (180 k-points) on 16 vCPUs (Intel Xeon).", "PBEsol+U search for the lowest filling of the orbitals, 2 runs (14 atoms, 12 k-points, spin-polarised, light settings): 7 to 8 s each on 4 vCPUs (Intel Xeon).", "PBEsol+U relaxation (14 atoms, 80 k-points, spin-polarised, 6 steps): 17 s on 16 vCPUs (Intel Xeon).", "PBEsol+U single point with band energies, 3 runs (14 atoms, 180 k-points, spin-polarised): from 14 s (bands at 30 k-points) to 35 s (bands at 303 k-points) on 16 vCPUs (Intel Xeon), summing to 67 s.", "PBEsol+U DFPT permittivity and Born charges with their ground state (14 atoms, 120 k-points, further k-points of its own for the field's response, spin-polarised): 80 s on 16 vCPUs (Intel Xeon).", "phono3py and FourPhonon, phonon Boltzmann transport with three-phonon scattering and randomly sampled four-phonon processes, after a fit of force constants to given forces (7 atoms, 1,683 three-phonon q-points): 8.7 min on 16 vCPUs (AMD EPYC).", "Together these used 17 vCPU-hours."]}}